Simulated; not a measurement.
{"formula": "BiVO4", "space_group": "Pbcn", "property": "point defect", "of": {"defect": "N on O's site", "site": ["O", "8d", 0.1467, 0.3076, 0.0436]}, "method": {"name": "r²SCAN supercell at one k-point, searched from several starting structures in PBEsol, relaxed in VASP, given its energies by single points in our DFT code, corrected for its size, and set against HSE06's band edges", "program": "VASP 6.6.1 for the supercells' structures, with our DFT code for their energies, our DFT code for the band edges and the permittivity, and pydefect 0.10.1 for the correction", "known_error": "Twenty-four acceptors' levels were 0.26 eV from measured ones on average, and mostly too deep; formation energies were 0.5 eV off for Schottky and Frenkel pairs, nearly all in halides, and a like calculation of neutral oxygen vacancies was 0.8 eV off. All those tests but the oxygen vacancies' had VASP's energies for the supercells, and not our DFT code's. The cells weren't relaxed again in our DFT code, which would usually change the energies only slightly."}, "notes": ["The remaining notes are on the crystal's structure and ground state.", "A real form can lie above another if it is made at high pressure or temperature. DFT can also misrank two forms, as r²SCAN puts rutile above anatase, and hcp Co above bcc.", "With spin–orbit coupling a gap in r²SCAN is usually too narrow, so it needn't be nearer the real one than the gap without."], "caution": "Some of these results are doubtful; see the notes after them.", "structure": {"cell": {"a": 5.023, "b": 11.979, "c": 5.307}, "sites": [["Bi", "4c", 0, 0.1148, 0.25], ["V", "4c", 0, 0.3935, 0.25], ["O", "8d", 0.1467, 0.3076, 0.0436], ["O", "8d", 0.2442, 0.0343, 0.9154]], "relaxed_in": "r²SCAN", "starting_structure": "a measured one from the Crystallography Open Database"}, "values": {"host_band_gap_eV": 3.73, "stable_charges": null, "transition_levels": [{"charges": "+3/+2", "above_valence_band_eV": null, "below_conduction_band_eV": null}, {"charges": "+2/+1", "above_valence_band_eV": null, "below_conduction_band_eV": null}, {"charges": "+1/-1", "above_valence_band_eV": null, "below_conduction_band_eV": null}], "formation_energy_with_fermi_level_at_valence_band_top_eV": {"+3": null, "+2": null, "+1": null, "0": 3.68, "-1": 4.71}, "formation_energy_with_fermi_level_in_mid_gap_eV": 2.84, "growth_for_these_energies": {"favours_the_defect": "most", "chemical_potentials_from_elements_at_0_K_eV": {"N": -1.03, "O": -2.35}, "in_equilibrium_with": ["elemental Bi", "N₂ gas at 1000 K and 1 bar", "solid V₅O₉"]}, "unpaired_electrons": {"+3": null, "+2": null, "+1": 0, "-1": 0}}, "ground_state": {"method": "r²SCAN", "program": "our DFT code", "energy_above_hull_meV_per_atom": 8, "magnetic_order": "none"}, "notes_on_the_results": {"notes": ["Charges from +3 to −1 were calculated, in a supercell of 96 atoms whose images lie 10.6 Å apart. There, at one mean-value k-point, away from Γ, VASP relaxed 19 defect structures with PBEsol, and then, with r²SCAN, the best at each charge that the defect held. A relaxation stops, often at its first step in the second functional, once it is predicted to gain under 4 meV more in the first or 8 meV in the second, and that gain is counted. One that runs out of steps may have up to 50 meV left. The size correction (after Kumagai and Oba) uses a static permittivity taken as 34 to 189 by axis. In our DFT code's perturbation theory with r²SCAN a polar vibration is too near zero in frequency to fix the permittivity, and that vibration is taken as real and very soft. Of two sites it is on the one that is lowest at a charge of −1, by 0.04 eV in PBEsol. Its other charges were started only there, and on another site its levels may differ.", "Aligned by the mean electrostatic potential, HSE06's valence-band top lies 0.52 eV below r²SCAN's, and its conduction-band bottom 0.46 eV above r²SCAN's, whose gap is 2.76 eV with the supercell's settings. These values leave out spin–orbit coupling, which narrows the ground state's gap by 0.16 eV. Unless it is said below, a deep level stays put while those edges move, so its depth changes by that edge's shift.", "The formation energies and levels are from single points in our DFT code with r²SCAN, at the same k-point, on the structures that VASP relaxed: the perfect cell's and the defect's at charges of +3, +2, +1, 0 and −1, and also as the trapped hole distorts it. The elements' energies are our DFT code's too, as the chemical potentials are. The structures, the spins and the orbitals that decide which states count are VASP's. So are r²SCAN's own gap and band edges above.", "At a charge of −1, it has 1 V at 1.70 Å, where O had 1 V at 1.67 Å. At a charge of +2, with one unpaired electron and 87% of the atoms' spin on one N and one O, it has 1 O at 1.33 Å and 1 V at 1.84 Å, where O had 1 V at 1.67 Å, and lies 0.7 Å off the site. At a charge of +3, it has 1 O at 1.21 Å, where O had 1 V at 1.67 Å (of which 1 V is now 1.92 Å away), and lies 1.5 Å off the site, and one V atom has moved 1.0 Å away from the defect's site.", "The closed shell at a charge of +1 came out unstable beside a stable open one, from whose structure it wasn't started. So a lower form or spin of it may have been missed, and its energy and levels aren't settled.", "These numbers aren't settled, and are only for information. With the Fermi level at the valence-band top, the formation energy came out at 2.21 eV at a charge of +1.", "N₂ and O₂ are taken as no richer than at 1000 K and 1 bar, and all else is at 0 K. With the Fermi level near enough to the valence-band top its energy is below zero, so it would form until it had pushed the Fermi level back.", "Its structure at a charge of +1 isn't described here, and may differ by bonds that are broken or made. No charge more positive than +3 was calculated, though it may reach one, so a level may be missing, and the formation energy too high. Only the nearest neighbours are listed, so longer bonds may be left out. In such a compound of Bi and V, HSE06's gap may be too wide as well as too narrow, and the levels' depths err with it. The edges' error also passes into the formation energies of charged states, and of those with a shallow or localised carrier.", "With two or more holes, this defect may have a lower structure than the search found, since the atoms around it can then bond or move in more ways than were tried. So the values that this is likeliest to change aren't given, and the others are for the structures that were found.", "The remaining notes are on the crystal's structure and ground state.", "The crystal lies 8 meV per atom above another structure of this formula, one from the Materials Project in space group I4_1/a.", "Without spin–orbit coupling, a wide gap in r²SCAN of an oxide of Bi is typically within about 10% of the measured edge of absorption."]}, "run_times": {"this_property": ["Our DFT code, r²SCAN single point, 8 runs: from 13 s (24 atoms, 32 k-points) to 3.5 min (96 atoms, 1 k-point, spin-polarised) on 4 vCPUs (Intel Xeon), summing to 12 min.", "Our DFT code, HSE06 single point with band energies (24 atoms, 36 k-points, bands at 6 k-points): 3.5 min on 16 vCPUs (AMD EPYC).", "Our DFT code, r²SCAN single point with band energies, 2 runs (24 atoms, 64 k-points): 14 s (bands at 4 k-points) and 53 s (bands at 14 k-points) on 4 vCPUs.", "Our DFT code, r²SCAN DFPT Γ-point phonons, permittivity and Born charges with their ground state (24 atoms, 48 k-points, further k-points of its own for the field's response): 6.5 min on 16 vCPUs (Intel Xeon).", "Our DFT code, r²SCAN DFPT Γ-point phonons with their ground state (24 atoms, 192 k-points): 4.4 min on 16 vCPUs (Intel Xeon).", "pydefect, finite-size charge corrections, 30 runs: 2 to 5 s each on 4 vCPUs (AMD EPYC), summing to 87 s.", "Its runs, timed or not, include those on the perfect crystal, and any on an element, but not those behind its hull of competing phases."]}}